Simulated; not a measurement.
{"film": "amorphous In–Ga–Zn oxide (In:Ga:Zn = 2:3:1)", "defect": "an oxygen vacancy", "method": "Plane-wave PAW DFT in VASP 6.6.1, with the potentials In_d, Ga_d_GW, Zn, O and H, at 450 eV, in a periodic amorphous cell of about 72 metal atoms, made self-consistent at the one k-point (¼, ¼, ¼). Each run begins with a rough one in PBEsol, which in a charged cell gives a BRMIX warning, as it starts from neutral atoms. Every run is a single point at a structure that r²SCAN relaxed in our DFT code, in a cell that a learned potential had quenched. A defect's structure is a minimum from a search about one site. It needn't be the lowest there, nor its charge the stable one. The cell has one defect for about 100 O, and a uniform background cancels any charge. Its O are matched to the perfect film's by the least movement, which also names any vacant site, and a distance from the defect is from the nearest of that site and its H. r²SCAN and LAK are meta-GGAs, and HSE06 is a screened hybrid. A shift is a core electron's binding energy, as XPS sees it, less its element's mean in the perfect cell. An initial-state shift has no hole, and is that of the depth of r²SCAN's 1s level, for the metals too. A shift with the hole comes from the cost in total energy of taking an electron from one atom's O 1s, In 3d, Ga 2p or Zn 2p shell and out of the cell, while the valence electrons relax, without spin, and the atoms and the other core electrons are held. That cost less the 1s level's depth is set against its mean over eight O, or two atoms of that metal, drawn at random from the perfect cell, and the difference is added to the initial-state shift. A defect's cell is aligned with the perfect one on the levels of the half of the atoms that lie furthest from the defect. The atoms described are any hydroxyl's O, the nearest metal to any H on metal and, where electrons are trapped, the nearby metal or pair of metals whose spheres gain most s electrons in r²SCAN. Beside an H, those must also match the metals that hold the electrons in our DFT code. If that leaves no O or no metal, the most changed one is added, which is that within 4 Å whose 1s level the defect moves most, up or down. In, Ga and Zn count as bonded to O within 2.65, 2.35 and 2.5 Å, and to H within 2.45, 2.2 and 2.25, and H to O within 1.3.", "film's_making": "The film is modelled by 8 cubic, periodic and stoichiometric cells of 174 atoms, with no surface and no hydrogen of their own. A learned potential cooled each from a melt, at 10 K/ps from 1,900 to 700 K, at no pressure. r²SCAN relaxed the cells to zero pressure, though a cube keeps a shear stress of about 1 GPa, and aged them: it put a vacancy (neutral, and +2) or a proton at each O, or a hydride beside each metal atom, relaxed, undid that and relaxed again, and kept any form that was over 0.04 eV lower with no O–O or metal–metal bond. A wider search can still find lower ones. A sputtered or ALD film isn't made so, and its structure may differ.", "known_errors": "An initial-state shift can have the wrong sign beside a defect: in our first 450 or so defects, r²SCAN's hole added 0.4 to 1.0 eV at a hydroxyl, and took 0.3 to 1.0 eV from a metal with trapped electrons, 0.2 ± 0.1 from a hydride's metal and 0.1 ± 0.2 from an O beside a vacancy. Beside a charged defect that was alone, with no free carriers, the shifts would be roughly 0.2 eV higher for each positive charge and lower for each negative one, which can be 100% of them, and that isn't added. The few drawn atoms leave the zero of the shifts with a hole unsure by about 0.04 eV, or 8% of a shift of 0.5 eV. In five defects' cells, a cutoff of 600 eV or four k-points moved r²SCAN's shifts by at most 0.01 eV, or 2% of their mean size. Between gases, such shifts were within about 5% of those of PySCF with all electrons, though each metal had only two or three gases. No larger cell was tried, and no second code has repeated a film.", "lab_check": "Against hydroxyls' measured O 1s shifts in eight crystalline hydroxides and oxyhydroxides, r²SCAN's were 14% (0.16 eV) off on average, mostly too small, which passes our bar of 25%. LAK's and HSE06's were 12% off. In amorphous InGaZnO₄, ZnGa₂O₄ and ZnAl₂O₄, seven separations of O 1s from a metal's line, less the same in that metal's own oxide, were 92% (0.23 eV) off in r²SCAN, which misses that bar, though the sources themselves scatter by 0.1 to 0.3 eV. The shifts of metal–metal bonds in GaSe and InSe had the right sign and were 33% too small, but are too few for a test. No shift at a vacancy or a hydride was checked.", "series": "XPS shifts: oxygen vacancies in amorphous In–Ga–Zn oxide (In:Ga:Zn = 2:3:1)", "cell": {"name": "cell 5, site 98", "atoms_with_no_defect": "In24 Ga36 Zn12 O102", "side_Å": 12.95, "film's_density_g/cm³": 5.81}, "charge": "0", "metals_about_the_vacant_site_in_the_perfect_film": "In3", "atoms_within_4_Å_of_the_defect_or_described_below,_by_their_numbers_in_this_cell,_xyz_in_Å": "the vacant site: 0.00 0.00 0.00; In 11: 1.34 -1.01 -0.56; In 3: 0.79 0.12 1.86; In 0: -2.24 0.73 -0.85; O 117: 1.44 0.23 -2.30; O 162: -1.96 -1.27 -1.65; O 123: -1.41 2.54 0.07; O 154: 0.59 -2.88 0.11; O 163: -2.64 0.52 1.41; O 125: -0.31 -1.45 2.76; O 169: -1.28 1.11 -2.74; O 147: 2.91 -1.50 0.85; Zn 64: -1.64 2.17 2.03; O 111: 0.07 1.81 2.87; Ga 32: 0.40 1.63 -3.03; Zn 67: -2.23 -0.91 2.68; O 127: 1.89 2.94 0.94; Zn 70: 0.32 3.62 -0.24; In 23: -1.29 -3.24 -1.08; O 144: -2.09 -2.95 0.93; O 136: 1.19 2.95 -1.98; Zn 62: 2.77 1.77 -1.83; O 101: 2.91 -1.85 -1.83", "atoms": [{"line": "O 1s of atom 147", "is": "the most changed O within 4 Å", "neighbours_(and_how_many_O_each_metal_has)": "Ga at 1.81 Å (4 O), In at 2.14 Å (5 O), In at 2.17 Å (4 O)", "from_the_defect_Å": 3.38, "in_the_perfect_film": "Ga at 1.87 Å (4 O), In at 2.25 Å (5 O), In at 2.25 Å (5 O), In at 2.41 Å (6 O)", "moved_from_there_Å": 0.46, "initial-state_shift_in_r²SCAN_eV": -0.57, "of_which_the_change_from_the_perfect_film_eV": -0.45, "shift_with_the_hole_eV": {"r²SCAN": -0.76, "LAK": -0.79, "HSE06": -0.79}}, {"line": "In 3d of atom 3", "is": "a metal with a share of the trapped electrons", "neighbours": "O at 2.10, 2.12 and 2.15 Å; nearest metal In at 2.72 Å", "from_the_defect_Å": 2.02, "in_the_perfect_film": "O at 2.05, 2.09, 2.10, 2.16 and 2.25 Å; nearest metal Ga at 2.96 Å", "moved_from_there_Å": 0.19, "s_electrons_gained_in_r²SCAN": 0.16, "initial-state_shift_in_r²SCAN_eV": 0.28, "of_which_the_change_from_the_perfect_film_eV": 0.46, "shift_with_the_hole_eV": {"r²SCAN": -0.24, "LAK": -0.28, "HSE06": -0.27}}, {"line": "In 3d of atom 11", "is": "a metal with a share of the trapped electrons", "neighbours": "O at 2.13, 2.14, 2.17 and 2.19 Å; nearest metal In at 2.72 Å", "from_the_defect_Å": 1.77, "in_the_perfect_film": "O at 2.08, 2.11, 2.13, 2.13, 2.38 and 2.41 Å; nearest metal Ga at 3.05 Å", "moved_from_there_Å": 0.68, "s_electrons_gained_in_r²SCAN": 0.09, "initial-state_shift_in_r²SCAN_eV": 0.32, "of_which_the_change_from_the_perfect_film_eV": 0.31, "shift_with_the_hole_eV": {"r²SCAN": -0.1, "LAK": -0.17, "HSE06": -0.12}}], "other_atoms_within_4_Å": {"columns": "the atom (and its neighbours), its distance from the defect in Å, its initial-state shift in r²SCAN, and the change in that from the perfect film, in eV", "rows": ["In 0 (6 O) 2.51 0.55 0.52", "O 117 (InGa2Zn) 2.72 0.48 0.18", "O 162 (In2Ga) 2.86 -0.01 0.15", "O 123 (In2Zn2) 2.91 -0.10 0.31", "O 154 (In4) 2.94 -0.35 0.10", "O 163 (InGaZn2) 3.04 0.33 0.23", "O 125 (In3Zn) 3.13 0.05 -0.01", "O 169 (In2Ga) 3.23 -0.05 0.12", "Zn 64 (5 O) 3.39 -0.44 0.17", "O 111 (InGaZn) 3.39 -0.11 0.12", "Ga 32 (4 O) 3.47 -0.04 0.07", "Zn 67 (4 O) 3.60 0.07 0.04", "O 127 (Ga2Zn) 3.62 0.10 0.09", "Zn 70 (5 O) 3.64 -0.26 0.09", "In 23 (6 O) 3.65 -0.51 -0.09", "O 144 (In2Ga) 3.73 -0.33 -0.05", "O 136 (GaZn3) 3.75 0.52 0.08", "Zn 62 (4 O) 3.77 0.51 0.05", "O 101 (InGa2) 3.90 -0.29 -0.02"]}, "initial-state_shifts_in_r²SCAN_of_the_cell's_101_O": {"mean_change_from_the_perfect_film_of_the_13_within_4_Å_eV": 0.06, "greatest_eV": {"here": 0.89, "at_the_same_sites_in_the_perfect_film": 1.01}, "number_over_+0.8_eV": {"here": 2, "at_the_same_sites_in_the_perfect_film": 2}}, "mean_seconds_for_one_hole_on_16_vCPUs,_with_the_last_two_starting_from_r²SCAN's_orbitals": {"the start in PBEsol": 248, "r²SCAN": 406, "LAK": 507, "HSE06": 2891}, "run_times": ["r²SCAN ground state, with core levels and field gradients, in VASP, 2 runs (173 to 174 atoms): 768 to 771 s each on 16 vCPUs (AMD EPYC, Intel Xeon).", "single points with a core hole in r²SCAN, then LAK, then HSE06, in VASP, 3 runs (173 atoms): 3,090 to 4,936 s each on 16 vCPUs (AMD EPYC).", "LAK ground state, with core levels and field gradients, in VASP (173 atoms): 932 s on 16 vCPUs (AMD EPYC).", "HSE06 ground state, with core levels and field gradients, in VASP (173 atoms): 4,004 s on 16 vCPUs (AMD EPYC)."]}